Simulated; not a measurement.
{"formula": "NbVMoFe", "space_group": "F-43m", "property": "optical response and colour of a metal", "method": {"name": "r²SCAN", "program": "dft", "known_error": "In our tests on 21 metals, its reflectance near 633 nm missed the measured one by 4 percentage points in the median, but by 19 to 28 in copper, TiN and AuAl₂, and in an earlier test by 38 in VN."}, "notes": ["The spectrum is that of independent particles, without local fields or spin–orbit coupling. The free electrons' damping isn't calculated, but taken as 0.1 eV. The transitions between bands are smeared by 0.1 eV, and their lifetimes, which would smooth peaks and dips, are left out.", "A reflectance is a flat surface's at normal incidence, and the colour is that of its mirror reflection in daylight. They and ε are means over polarisations. The film is free-standing and has that mean ε, and the sunlight is AM1.5G. The sphere is far smaller than the wavelength, and a value for a range is a mean over photon energy.", "These are the figures of the magnetic order that is given, and can change much with that order. The plasma energy and colour can be far off if the moments are false.", "The lowest plasmon is taken as the first energy at which ε₁ rises through zero with an ε₂ under 2, or under 5 if that zero is sharp. The strongest peak of energy loss can lie far higher. Over 8 eV ε₁ often grazes zero, so the plasmon can be many eV wide, and another zero could have counted. Its energy hasn't been tested against measurement.", "The remaining notes are on the crystal's structure and ground state.", "r²SCAN puts the magnetic metals Cr, Fe and Co too low in energy beside many of their compounds, so one that has been made can seem unstable, most of all where that element is among its competing phases.", "r²SCAN can give a metal moments that are too large, or that the real one lacks, and can choose the wrong order."], "structure": {"cell": {"a": 6.177}, "sites": [["Nb", "4a", 0, 0, 0], ["V", "4b", 0.5, 0.5, 0.5], ["Mo", "4c", 0.25, 0.25, 0.25], ["Fe", "4d", 0.75, 0.75, 0.75]], "relaxed_in": "r²SCAN", "starting_structure": "a calculated one from the Alexandria database"}, "values": {"unscreened_plasma_energy_of_free_electrons_eV": 4.91, "lowest_plasmon_eV": 10.4, "interband_onset_eV": null, "reflectance_percent": {"450 nm": 58, "550 nm": 58, "633 nm": 60, "650 nm": 61}, "permittivity_at_633_nm": {"ε1": -0.16, "ε2": 31}, "interband_ε2": {"0.5 eV": 57, "0.75 eV": 66, "1 eV": 58, "1.25 eV": 46, "1.5 eV": 38, "2 eV": 30, "3 eV": 25, "5 eV": 14}, "plasmonic_quality_−ε1/ε2_at_633_nm": 0.01, "colour_CIELAB": {"L*": 81, "a*": 2, "b*": 1, "C*": 2}, "sunlight_absorbed_by_an_opaque_piece_percent": 36, "daylight_through_a_10_nm_film_percent": 15, "absorption_of_a_small_sphere_in_water_um2_per_um3": {"400 to 700 nm": 9.5, "700 to 1350 nm": 3.4}, "mean_interband_ε2_from_800_to_2500_nm": 54}, "ground_state": {"method": "r²SCAN", "program": "dft", "energy_above_hull_meV_per_atom": 118, "magnetic_order": "ferrimagnetic"}, "notes_on_the_results": {"notes": ["The mean ε₁ first rises through zero at 0.72 eV, but with an ε₂ of 71 that is too damped to count as a plasmon. The lowest zero that is sharp, or has little loss, is the plasmon at 10.40 eV.", "The mean ε₂ of the transitions between bands is already over 1 at 0.3 eV, the lowest energy that is looked at, so no onset is given. A clear window, in which it stays under 1 just above the plasmon, is looked for only where the plasmon lies under 5 eV.", "The absorption of a small sphere of it in water has no strong, clear peak between 0.5 and 5 eV, but rises to 35 μm² per μm³ by 5 eV. The sphere's plasmon needs ε₁ near −3.5 and a small ε₂."]}, "run_times": {"this_property": ["r²SCAN single point with independent-particle optics (4 atoms, 15×15×15 k-mesh, 69 bands, k·p interpolation between the k-points, spin-polarised): 2.1 min on 4 vCPUs (Intel Xeon)."]}}